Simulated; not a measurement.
{"formula": "BaPtH4", "space_group": "Immm", "property": "lattice thermal conductivity", "of": {"temperature_K": 600}, "method": {"name": "the phonons' Boltzmann equation with three-phonon, four-phonon and isotope scattering, and wave-like tunnelling between branches, on forces from r²SCAN", "program": "The DFT code, phono3py 4.13 and FourPhonon 1.3, with our own scripts for the force constants", "known_error": "In our tests near 300 K, some in PBEsol, crystals that were too anharmonic for this method or had imaginary modes came out at 0.3 to 4 times the measured value."}, "notes": ["The crystal is taken as perfectly ordered, and any mixing of its elements on one kind of site, as in a solid solution, would usually lower the conductivity, and greatly if their masses differ widely.", "Wavevectors q are in the reciprocal axes of the conventional cell.", "The values leave out spin–orbit coupling.", "The remaining notes are on the crystal's structure and ground state.", "The gap in r²SCAN is typically 20 to 30% too narrow, by our tests.", "With spin–orbit coupling a gap in r²SCAN is usually too narrow, so it needn't be nearer the real one than the gap without."], "caution": "Some of these results are doubtful; see the notes after them.", "values": {"conductivity_W_per_m_K": null}, "structure": {"cell": {"a": 4.562, "b": 5.042, "c": 7.422}, "sites": [["Ba", "2a", 0, 0, 0], ["Pt", "2c", 0.5, 0.5, 0], ["H", "8l", 0, 0.2337, 0.3462]], "relaxed_in": "r²SCAN", "starting_structure": "a calculated one from the Alexandria database"}, "ground_state": {"method": "r²SCAN", "program": "dft", "energy_above_hull_meV_per_atom": 0, "magnetic_order": "none"}, "notes_on_the_results": {"notes": ["The conductivity isn't settled, since the calculation gives its phonons a mean width of 23.9% of their frequencies, counting none as over 100%, which is too wide for the method, whose limit is 8%. That width may be the method's error, since the crystal has stiff bonds, with phonons up to 2122 cm⁻¹, and where such bonds swing, as in a molecular ion, this method can overstate four-phonon scattering. Without four-phonon scattering, whose calculated rates are unsure once they are so high, the mean width would be 5.9%. The fitted force constants give no imaginary phonon.", "The solution itself came to 2.53 W/(m K), as a mean over directions. That and the figures below may be far off, and count as no values. In our tests, crystals that were too anharmonic mostly came out at 0.4 to 0.9 times their measured conductivities, but CuI at 4 times. The force constants were fitted to the forces in 156 randomly displaced supercells, with Born charges found by perturbation theory with r²SCAN.", "By direction, the solution came to 1.61 W/(m K) along a, 3.09 along b and 2.89 along c.", "The heat capacity is 2.11 MJ/(m³ K). In displacements as large as classical thermal motion's, the cubic forces are 29% of the harmonic ones. The strongest bonds set that figure, which says little of a loosely held atom. Over all the modes, most of which carry little heat, the phonons' widths are on average 23.9% of their frequencies, and would be 5.9% without four-phonon scattering. Four-phonon collisions make 32% of the scattering of those that carry the heat.", "Half of the heat is carried by phonons below 51 cm⁻¹, and nine tenths below 91, in a spectrum that reaches 2122 and whose widest gap runs from 941 to 1691. Half is carried by free paths of over 7.9 nm, in modes that hold 4.3% of the heat capacity. Half is carried by phonons that are faster than 1.5 km/s, and half by those that live longer than 5.3 ps. These medians follow whichever modes still carry the heat, so more scattering can raise them.", "By frequency, in steps of 20 cm⁻¹ from zero, the shares of the heat are 12, 21, 31, 21, 7 and 6%, with 2% above 120. By branch, counted from the lowest at each wavevector, the first 6 carry 21, 30, 31, 4, 4 and 8%, and the other 12 together 1%.", "These are the 8 modes with the largest shares of the heat on this mesh of 2,002 wavevectors, each with its number of equivalent wavevectors, its frequency, speed and lifetime, and their joint share: branch 2 at q = (1/13, 1/11, 0), ×4, 13 cm⁻¹, 1.6 km/s, 81 ps, 1.8%; branch 3 at q = (0, 1/11, 1/7), ×4, 26 cm⁻¹, 2.9 km/s, 18 ps, 1.4%; branch 3 at q = (1/13, 1/11, 1/7), ×8, 29 cm⁻¹, 2.8 km/s, 9.0 ps, 1.1%; branch 2 at q = (0, 1/11, 0), ×2, 10 cm⁻¹, 1.6 km/s, 79 ps, 1.1%; branch 3 at q = (1/13, 0, 1/7), ×4, 26 cm⁻¹, 3.0 km/s, 13 ps, 1.1%; branch 3 at q = (1/13, 0, 0), ×2, 18 cm⁻¹, 3.1 km/s, 23 ps, 1.0%; branch 3 at q = (0, 1/11, 0), ×2, 19 cm⁻¹, 3.0 km/s, 20 ps, 1.0%; branch 3 at q = (0, 0, 1/7), ×2, 22 cm⁻¹, 3.3 km/s, 16 ps, 1.0%. The modes nearest Γ also stand for the longer waves that the mesh misses, so their shares, and those of the lowest frequencies, depend on the mesh. The four-phonon rates are sampled at random, so the lifetime and share of a mode that is scattered mostly that way can be far off.", "It would be 48% higher without four-phonon scattering, the same with one isotope of each element, and 1% lower by relaxation times, which treat every collision as resisting the flow. Tunnelling between modes gives 31% of it, or 0.79 W/(m K), which is left out of the shares of the heat above. Our own correction for the longest sound waves, which phono3py's mesh samples poorly, gives 4% of the conductivity. In grains of 100 nm, whose walls scatter every phonon, it is 2.31 W/(m K), or 91% as much. That includes 0.79 W/(m K) of tunnelling, which was calculated again with the walls' scattering added to the modes' widths. Of the heat in those grains, tunnelling aside, half is carried below 53 cm⁻¹ and nine tenths below 94, and the lowest three branches carry 81%. With tunnelling, the conductivity within such a grain is 1.43 W/(m K) along a, 2.83 along b and 2.66 along c. Tunnelling isn't calculated again for the mean values without four-phonon scattering and with one isotope of each element, but is held at 0.79 W/(m K).", "By the fitted force constants, the lowest optical mode at Γ is 83 cm⁻¹, moving the atoms mostly along b, with 59% of its kinetic energy on Ba and 40% on Pt; and the lowest mode of the waves that double the cell, at the zone-boundary point q = (0, 0, 1), is 42 cm⁻¹, moving the atoms mostly along b, with 72% of its kinetic energy on Pt and 27% on Ba. A mode can be low because its atoms are heavy, so these shares needn't show which atom is held most loosely.", "At 600 K its phonons are strongly damped. Heat then also shifts their frequencies, which is left out, and can change the value by a third or more. The widths and the four-phonon share may be too high, and the conductivity too low, since the crystal has stiff bonds, with phonons up to 2122 cm⁻¹, and where such bonds swing, as in a molecular ion, this method can overstate four-phonon scattering. Hydrogen's zero-point motion is large, and its effect on the force constants is left out. In our test, r²SCAN gave LiH 1.5 times its measured conductivity, and NaH 3 times a pressed pellet's.", "A separate calculation of its harmonic spectrum, by frozen waves, found no imaginary mode at its own wavevectors."]}, "run_times": {"this_property": ["Drawing of randomly displaced supercells: 1 s on 4 vCPUs (AMD EPYC).", "r²SCAN single point, 146 runs: from 7 s (24 atoms, 16 k-points) to 22 s (30 atoms, 16 k-points) on 4 vCPUs (Intel Xeon), summing to 28 min.", "r²SCAN single point, 14 runs: from 6 s (18 atoms, 75 k-points) to 19 s (30 atoms, 50 k-points) on 16 vCPUs (Intel Xeon), summing to 2.5 min.", "r²SCAN DFPT permittivity and Born charges with their ground state (6 atoms, 192 k-points, further k-points of its own for the field's response): 20 s on 4 vCPUs (Intel Xeon).", "phono3py and FourPhonon, phonon Boltzmann transport with three-phonon scattering and randomly sampled four-phonon processes, after a fit of force constants to given forces (6 atoms, 2,002 three-phonon q-points): 2.9 min on 16 vCPUs (Intel Xeon).", "Together these used 3.3 vCPU-hours."]}}